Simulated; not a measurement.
{"formula": "Ge(TeO3)2", "space_group": "P2_1/c", "property": "point defect", "of": {"defect": "Sb on Ge's site"}, "method": {"name": "HSE06 supercell at one k-point, with the atoms held where r²SCAN left them after a search in PBEsol, and corrected for its size", "program": "VASP 6.6.1, with our DFT code for the band gap and the permittivities, and pydefect 0.10.1 for the correction", "known_error": "Twenty donors' levels were 0.13 eV from measured ones on average, but the eight deeper than 0.1 eV were 0.3 off and the worst 1.2."}, "notes": ["Charges from +1 to −1 were calculated, in a supercell of 72 atoms whose images lie 10.5 Å apart. There, at one mean-value k-point, away from Γ, VASP relaxed twelve defect structures with PBEsol, and then, with r²SCAN, the best at each charge that the defect held. A relaxation stops, often at its first step in the second functional, once it is predicted to gain under 4 meV more in the first or 8 meV in the second, and that gain is counted. One that runs out of steps may have up to 50 meV left. The size correction (after Kumagai and Oba) uses a static permittivity of 7.6 to 9.2 by axis.", "Only the nearest neighbours are listed, so longer bonds may be left out.", "The remaining notes are on the crystal's structure and ground state.", "The gap in r²SCAN is typically 20 to 30% too narrow, by our tests."], "caution": "Some of these results are doubtful; see the notes after them.", "structure": {"cell": {"a": 5.249, "b": 7.129, "c": 8.955, "beta": 124.51}, "sites": [["Ge", "2a", 0, 0, 0], ["Te", "4e", 0.3, 0.1565, 0.7804], ["O", "4e", 0.1867, 0.0877, 0.2383], ["O", "4e", 0.2742, 0.7076, 0.588], ["O", "4e", 0.2882, 0.1477, 0.9887]], "relaxed_in": "r²SCAN", "starting_structure": "a measured one from the Crystallography Open Database"}, "values": {"host_band_gap_eV": 5.38, "stable_charges": [1, -1], "transition_levels": [{"charges": "+1/-1", "above_valence_band_eV": 4.01, "below_conduction_band_eV": 1.37}]}, "ground_state": {"method": "r²SCAN", "program": "our DFT code", "energy_above_hull_meV_per_atom": 0, "magnetic_order": "none"}, "notes_on_the_results": {"notes": ["VASP then ran HSE06 on three of the defect's structures and on the perfect cell, with the atoms held. Those are the states that were stable in r²SCAN or might become so, and the hybrid hasn't tested any other charge. The valence-band top is the perfect cell's highest level, moved by r²SCAN's step from its k-point to the true top, and the gap of 5.4 eV is HSE06's by our DFT code. These values leave out spin–orbit coupling, which narrows the ground state's gap by 0.09 eV.", "As the Fermi level rises through the gap, the defect's charge goes from +1 to −1. (+1/−1) lies 4.01 eV above the valence-band top and 1.37 eV below the conduction-band bottom. It takes more than one electron at once (negative U), and there the charge 0 lies 0.50 eV higher.", "Counting from the valence-band top, the study from r²SCAN's energies, in the same gap, has (+1/−1) at 3.97 eV.", "At a charge of +1, it has 6 O at 1.98 Å, where Ge had 6 O at 1.89 Å. At a charge of −1, it has 5 O at 2.03 to 2.16 Å, where Ge had 6 O at 1.89 Å (of which 1 O is now 2.97 Å away), and one O atom has moved 1.1 Å away from the defect's site.", "HSE06 often makes so wide a gap too narrow, by a few tenths of an eV or, in the widest, by over 2 eV, so levels may lie further from one edge or both than is given, and one just inside the true gap may be missed."]}, "run_times": {"this_property": ["Our DFT code, r²SCAN single point (18 atoms, 36 k-points): 9 s on 4 vCPUs (AMD EPYC).", "Our DFT code, HSE06 single point with band energies (18 atoms, 24 k-points, bands at 4 k-points): 73 s on 16 vCPUs (AMD EPYC).", "Our DFT code, r²SCAN single point with band energies (18 atoms, 64 k-points, bands at 4 k-points): 19 s on 4 vCPUs (AMD EPYC).", "Our DFT code, r²SCAN DFPT Γ-point phonons, permittivity and Born charges with their ground state (18 atoms, 36 k-points, further k-points of its own for the field's response): 38 s on 16 vCPUs (AMD EPYC).", "pydefect, finite-size charge corrections, 13 runs: 2 to 3 s each on 4 vCPUs, summing to 29 s.", "Its runs, timed or not, include those on the perfect crystal, and the semilocal search for the defect's structures."]}}